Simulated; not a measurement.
{"material": "amorphous SiO₂/largely crystalline HfO₂ with an oxide layer of 50% La and 50% Nb", "family": "dipole layers between amorphous silica and largely crystalline hafnia", "design": {"dopant": "La", "codopant": "Nb", "share": 50}, "added_cations_1e14_per_cm2": {"La": 3.63, "Nb": 3.63}, "method": "Learned potentials made this structure. NEP89 quenched the two films, and PET-MAD relaxed them, and then, with every mass set to 25 u, melted the middle of the stack at 5000 K, held it at 3200 K for 4.5 ps, cooled it to 1400 K in 9 ps and then to 100 K, and relaxed it. r²SCAN at 500 eV (PAW, Γ point, dipole correction) then relaxed it for up to 12 steps, towards 0.12 eV/Å. Atoms tagged 0 stayed where the potentials put them, and those tagged 2 moved as one body. The undoped stacks' and crystalline oxides' values were calculated beforehand in the DFT code, with the same PAW files. A threshold shift is the vacuum step of a blank, which is the same stack with a layer of HfO₂, less this stack's.", "check_against_measurements": "This method missed its check: for six elements, differences between mean shifts were 0.32 V off, where 0.25 was allowed and predicting no change gives 0.44. That supports a large change's direction, and not its size. The other quantities are unchecked. No measured shift was compared for Nb.", "limits": "There is no silicon channel, gate metal or fixed charge, and the layer was put at the interface by hand. The potentials have no explicit long-range electrostatics. PET-MAD's energies favour large dipoles more than r²SCAN's do, so it probably exaggerates differences between layers. The slab's free faces can set its gap. The melt's height is fixed by an assumed volume for each oxide, which the added thickness mostly repeats.", "note": "This is one small glass. Its step scatters from glass to glass by 0.6 to 1.2 V, depending on the layer, so only the mean of many is a prediction. A state's shares are as the DFT code divides it among the atoms, and another division would give other shares.", "zero_of_the_shifts": "The blank only adds HfO₂ to HfO₂, which should shift nothing, yet its vacuum step lies 0.26 ± 0.05 V from that of the stack with no layer, for an unknown cause. So the zero of these shifts is unsure by about that much, and those from the blank were mostly more negative than the measured ones.", "threshold_shift_of_all_cells_V": {"mean": -0.347, "standard_error": 0.067, "cells": 127, "mean_from_the_stack_with_no_layer": -0.077}, "r2SCAN": {"vacuum_step_hafnia_less_silica_eV": -1.585, "slab_gap_eV": 3.413, "highest_filled_state_shares": {"Si": 0.03, "O": 0.95, "Hf": 0.0, "La": 0.01, "Nb": 0.0}, "lowest_empty_state_shares": {"Si": 0.01, "O": 0.34, "Hf": 0.05, "La": 0.01, "Nb": 0.59}, "threshold_shift_V": -0.199, "largest_force_left_eV_per_angstrom": 0.096, "dopants": {"La": {"effective_coordination_number": 6.3, "oxygen_bond_angstrom": 2.491, "share_of_its_oxygens_on_Si": 0.3, "share_of_its_oxygens_on_Hf": 0.7}, "Nb": {"effective_coordination_number": 4.99, "oxygen_bond_angstrom": 1.946, "share_of_its_oxygens_on_Si": 0.09, "share_of_its_oxygens_on_Hf": 0.87}}, "Si_O_Si_bridges": 45, "oxygens_on_one_Si": 7, "O_O_bonds": 0}, "structure_from_the_learned_potentials": {"cell_angstrom": [10.5, 10.5, 30.0], "elements": "Si Si Si O O Si O Si O O O O O Si O Si O Si O O O Si O O Si O O O O O Si Si Si O Si Si O Si O O O O Si O Si O O O O O Si Si O O O Si Si O O O Si O O Si O O O O O O O O O O Hf O Hf Hf Hf O O Hf O O O O O O Hf Hf O Hf Hf O O Hf Hf O O Hf Hf Hf O O O Hf O Hf O Hf Hf O O O O O Hf O O Hf O O O O O O O O O O Hf O O O O O Hf O O Hf O O O Hf La O Nb O La La Nb O O O O O O O O O La O Nb Nb O O O O", "tags": "011111111000010101011101111100100011001111100111110000000001000010010111211122221121122112212122121221212111221211121122111121211211222121222221111111111111111111111111", "positions_angstrom": [[6.223, 4.49, 6.844], [5.881, 4.693, 9.705], [9.775, 3.488, 11.933], [4.667, 2.589, 13.163], [6.483, 9.246, 10.71], [3.668, 6.304, 10.388], [4.384, 5.296, 9.358], [0.311, 7.845, 13.159], [9.224, 7.909, 13.612], [4.187, 0.811, 6.193], [7.568, 8.087, 6.295], [6.368, 3.982, 8.372], [7.666, 4.291, 6.096], [5.117, 9.296, 14.682], [9.73, 7.758, 7.776], [3.803, 1.817, 12.022], [4.166, 2.169, 8.388], [8.226, 1.006, 12.092], [9.373, 4.705, 8.03], [0.641, 6.468, 14.019], [7.706, 1.087, 15.738], [2.724, 9.598, 12.836], [4.89, 8.663, 6.648], [1.349, 9.041, 13.589], [7.822, 8.582, 13.028], [4.822, 7.245, 11.022], [8.9, 4.559, 12.872], [7.219, 7.421, 12.062], [3.679, 10.112, 8.487], [10.27, 10.38, 7.504], [7.235, 10.278, 9.706], [9.988, 9.17, 8.518], [6.169, 7.696, 7.104], [6.127, 0.39, 8.669], [6.36, 7.59, 10.424], [1.97, 4.188, 11.204], [9.416, 6.224, 5.747], [9.2, 7.764, 6.241], [7.834, 1.045, 10.533], [2.983, 5.409, 11.595], [1.832, 8.4, 17.032], [0.482, 7.71, 11.521], [1.591, 8.279, 10.41], [8.571, 9.499, 9.195], [10.389, 3.931, 9.043], [6.678, 8.842, 14.229], [9.458, 3.586, 10.349], [6.828, 5.94, 10.244], [2.467, 7.123, 9.714], [5.864, 3.763, 11.008], [9.216, 4.729, 6.4], [3.746, 9.859, 6.867], [6.428, 7.874, 8.728], [5.076, 3.48, 6.238], [2.205, 9.547, 6.326], [0.645, 10.102, 6.17], [0.906, 2.618, 6.501], [0.977, 9.071, 9.138], [0.717, 1.18, 5.699], [2.785, 2.813, 11.234], [3.995, 2.358, 6.767], [5.842, 6.102, 6.806], [2.51, 2.918, 6.375], [4.596, 0.791, 9.15], [4.5, 0.995, 10.767], [0.59, 2.769, 8.121], [10.373, 3.712, 5.824], [2.596, 9.183, 11.287], [10.183, 8.895, 5.475], [4.917, 0.358, 14.975], [7.066, 1.56, 12.996], [8.452, 5.958, 15.66], [9.658, 4.759, 22.702], [8.484, 9.953, 12.494], [9.171, 9.159, 20.503], [2.6, 2.415, 16.389], [0.909, 0.624, 22.995], [6.158, 8.533, 24.092], [2.654, 3.286, 24.095], [6.158, 10.007, 22.703], [10.436, 3.978, 15.581], [9.378, 5.549, 19.61], [6.157, 2.034, 22.51], [0.558, 8.383, 20.249], [3.128, 3.359, 19.699], [4.406, 1.99, 24.468], [0.908, 1.995, 24.468], [6.345, 2.471, 19.558], [6.509, 4.388, 19.911], [9.657, 3.288, 24.095], [2.659, 10.009, 22.709], [9.674, 2.119, 20.15], [6.154, 3.285, 24.094], [0.225, 3.766, 19.06], [0.908, 7.243, 24.468], [9.661, 8.537, 24.096], [6.644, 4.569, 16.574], [2.658, 2.037, 22.509], [2.698, 9.885, 19.369], [4.407, 0.623, 22.994], [4.405, 5.871, 22.988], [0.616, 2.704, 17.184], [6.161, 7.283, 22.506], [4.521, 0.69, 20.88], [7.903, 1.99, 24.466], [0.146, 8.228, 18.086], [7.638, 6.052, 20.791], [1.899, 4.984, 19.447], [7.908, 7.24, 24.461], [0.907, 5.876, 22.992], [6.298, 0.572, 19.832], [0.904, 4.437, 24.521], [2.908, 0.696, 12.863], [5.726, 6.123, 15.959], [5.023, 5.692, 20.744], [4.406, 4.431, 24.516], [2.544, 8.332, 20.55], [1.482, 1.546, 18.518], [9.664, 2.039, 22.511], [2.658, 8.535, 24.094], [5.199, 4.574, 18.197], [8.864, 7.584, 19.093], [7.149, 8.95, 20.506], [7.105, 10.35, 18.098], [7.906, 4.432, 24.517], [4.828, 8.646, 16.133], [9.66, 10.009, 22.708], [8.201, 0.698, 20.774], [8.532, 3.732, 20.434], [6.157, 4.756, 22.702], [2.714, 1.344, 20.157], [9.141, 2.055, 18.128], [4.409, 7.238, 24.461], [2.656, 7.286, 22.508], [9.668, 7.289, 22.509], [2.533, 4.632, 17.51], [7.906, 5.871, 22.99], [0.821, 1.019, 20.936], [2.654, 4.759, 22.706], [7.907, 0.621, 22.995], [4.41, 9.68, 24.519], [7.906, 9.681, 24.52], [0.91, 9.685, 24.525], [6.071, 1.97, 14.611], [6.381, 4.993, 12.718], [3.986, 8.864, 13.581], [3.89, 3.097, 17.676], [9.537, 1.951, 12.359], [2.699, 0.039, 16.919], [3.701, 6.768, 17.131], [9.721, 5.275, 14.565], [2.838, 6.799, 19.36], [0.096, 0.957, 16.324], [9.791, 10.11, 18.904], [5.644, 7.399, 18.572], [7.744, 5.025, 18.28], [0.332, 6.209, 18.256], [0.632, 5.646, 20.86], [4.139, 1.347, 18.344], [5.321, 2.942, 16.358], [7.173, 7.961, 16.962], [1.222, 4.558, 9.796], [5.911, 7.45, 20.437], [8.82, 0.446, 17.051], [0.77, 4.001, 12.302], [9.267, 9.018, 16.683], [6.988, 3.846, 14.69], [4.521, 8.501, 20.942]]}, "structure_after_r2SCAN": {"cell_angstrom": [10.5, 10.5, 30.0], "elements": "Si Si Si O O Si O Si O O O O O Si O Si O Si O O O Si O O Si O O O O O Si Si Si O Si Si O Si O O O O Si O Si O O O O O Si Si O O O Si Si O O O Si O O Si O O O O O O O O O O Hf O Hf Hf Hf O O Hf O O O O O O Hf Hf O Hf Hf O O Hf Hf O O Hf Hf Hf O O O Hf O Hf O Hf Hf O O O O O Hf O O Hf O O O O O O O O O O Hf O O O O O Hf O O Hf O O O Hf La O Nb O La La Nb O O O O O O O O O La O Nb Nb O O O O", "tags": "011111111000010101011101111100100011001111100111110000000001000010010111211122221121122112212122121221212111221211121122111121211211222121222221111111111111111111111111", "positions_angstrom": [[6.223, 4.49, 6.844], [5.908, 4.689, 9.717], [9.7, 3.536, 11.911], [4.639, 2.654, 13.104], [6.488, 9.266, 10.699], [3.697, 6.294, 10.377], [4.404, 5.278, 9.361], [0.418, 7.879, 13.083], [9.312, 7.882, 13.49], [4.187, 0.811, 6.193], [7.568, 8.087, 6.295], [6.368, 3.982, 8.372], [7.666, 4.291, 6.096], [5.192, 9.31, 14.462], [9.73, 7.758, 7.776], [3.794, 1.879, 11.963], [4.166, 2.169, 8.388], [8.171, 0.972, 12.033], [9.373, 4.705, 8.03], [0.748, 6.526, 13.957], [7.877, 1.143, 15.325], [2.777, 9.662, 12.694], [4.89, 8.663, 6.648], [1.43, 9.1, 13.49], [7.939, 8.618, 12.889], [4.862, 7.212, 11.044], [8.89, 4.744, 12.715], [7.318, 7.445, 11.956], [3.679, 10.112, 8.487], [10.27, 10.38, 7.504], [7.244, 10.293, 9.688], [9.988, 9.17, 8.518], [6.169, 7.696, 7.104], [6.127, 0.39, 8.669], [6.394, 7.595, 10.4], [1.932, 4.215, 11.189], [9.416, 6.224, 5.747], [9.2, 7.764, 6.241], [7.895, 1.071, 10.454], [2.945, 5.444, 11.579], [1.833, 8.414, 16.592], [0.591, 7.688, 11.466], [1.658, 8.28, 10.346], [8.571, 9.499, 9.195], [10.389, 3.931, 9.043], [6.771, 8.886, 14.066], [9.463, 3.525, 10.318], [6.848, 5.949, 10.202], [2.551, 7.144, 9.648], [5.869, 3.805, 11.042], [9.216, 4.729, 6.4], [3.746, 9.859, 6.867], [6.428, 7.874, 8.728], [5.076, 3.48, 6.238], [2.205, 9.547, 6.326], [0.645, 10.102, 6.17], [0.906, 2.618, 6.501], [0.977, 9.071, 9.138], [0.717, 1.18, 5.699], [2.769, 2.855, 11.167], [3.995, 2.358, 6.767], [5.842, 6.102, 6.806], [2.51, 2.918, 6.375], [4.596, 0.791, 9.15], [4.497, 1.018, 10.752], [0.59, 2.769, 8.121], [10.373, 3.712, 5.824], [2.644, 9.252, 11.158], [10.183, 8.895, 5.475], [4.932, 0.341, 14.869], [6.809, 1.119, 12.804], [8.26, 6.075, 15.34], [9.527, 4.875, 22.233], [8.684, 9.951, 12.362], [9.056, 9.334, 19.99], [2.846, 2.539, 15.846], [0.778, 0.74, 22.526], [6.027, 8.648, 23.623], [2.523, 3.401, 23.625], [6.027, 10.122, 22.234], [10.345, 4.107, 15.334], [9.284, 5.696, 19.184], [6.027, 2.149, 22.04], [0.424, 8.456, 19.834], [3.254, 3.361, 19.428], [4.275, 2.105, 23.998], [0.777, 2.11, 23.998], [6.271, 2.645, 19.096], [6.332, 4.565, 19.477], [9.527, 3.403, 23.625], [2.528, 10.125, 22.239], [9.506, 2.295, 19.797], [6.024, 3.4, 23.625], [0.283, 3.78, 18.816], [0.777, 7.358, 23.999], [9.53, 8.652, 23.627], [6.527, 4.629, 16.186], [2.527, 2.152, 22.04], [2.512, 9.954, 18.929], [4.277, 0.738, 22.525], [4.275, 5.986, 22.518], [0.677, 2.924, 16.862], [6.03, 7.398, 22.036], [4.448, 0.763, 20.445], [7.773, 2.105, 23.996], [0.151, 8.255, 17.649], [7.48, 6.203, 20.337], [1.971, 4.937, 19.213], [7.778, 7.355, 23.992], [0.776, 5.991, 22.522], [6.114, 0.735, 19.16], [0.773, 4.552, 24.052], [2.893, 0.756, 12.806], [5.439, 5.907, 15.231], [4.805, 5.822, 20.328], [4.275, 4.546, 24.046], [2.403, 8.358, 20.077], [1.925, 1.814, 17.95], [9.533, 2.154, 22.041], [2.528, 8.65, 23.625], [4.974, 4.704, 17.73], [8.768, 7.723, 18.66], [7.001, 9.09, 19.964], [7.179, 10.428, 17.599], [7.775, 4.547, 24.047], [4.864, 8.56, 15.849], [9.529, 10.124, 22.238], [8.091, 0.82, 20.272], [8.398, 3.92, 19.986], [6.026, 4.872, 22.233], [2.646, 1.357, 19.774], [9.294, 2.159, 17.711], [4.278, 7.353, 23.992], [2.526, 7.402, 22.038], [9.538, 7.404, 22.039], [2.287, 4.503, 17.249], [7.776, 5.987, 22.52], [0.698, 1.154, 20.43], [2.524, 4.874, 22.236], [7.777, 0.736, 22.525], [4.279, 9.795, 24.05], [7.776, 9.796, 24.051], [0.779, 9.8, 24.055], [6.084, 1.954, 14.406], [6.224, 5.195, 12.736], [4.077, 8.912, 13.345], [3.852, 2.998, 17.344], [9.285, 2.084, 12.468], [2.713, 0.064, 16.413], [3.608, 6.684, 16.634], [9.669, 5.46, 14.362], [2.656, 6.838, 18.863], [0.298, 1.083, 15.963], [9.806, 10.188, 18.411], [5.555, 7.353, 18.156], [7.582, 5.186, 17.876], [0.087, 6.254, 17.708], [0.561, 5.775, 20.41], [4.358, 1.191, 17.919], [5.488, 2.856, 16.208], [7.206, 8.101, 16.704], [1.19, 4.612, 9.787], [5.785, 7.608, 20.004], [9.023, 0.525, 16.593], [0.731, 3.965, 12.275], [9.348, 9.081, 16.224], [7.038, 3.784, 14.404], [4.359, 8.621, 20.473]]}, "run_times": ["melt and quench of 2 cells with the learned potential PET-MAD, 64 runs (168 atoms): 2,417 to 5,120 s each on 4 vCPUs (AMD EPYC, Intel Xeon).", "r²SCAN relaxation, 127 runs (168 atoms): 125 to 1,059 s each on 16 vCPUs (AMD EPYC, Intel Xeon).", "HSE06 single point, 4 runs (168 atoms): 414 to 1,059 s each on 16 vCPUs (AMD EPYC, Intel Xeon)."]}